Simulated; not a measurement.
{"formula": "Cu2ZnSiTe4", "space_group": "I-42m", "property": "point defect", "of": {"defect": "Mg on Cu's site"}, "method": {"name": "HSE06 supercell at one k-point, with the atoms relaxed from where r²SCAN+rVV10 left them after a search in PBEsol, and corrected for its size, with r²SCAN+rVV10's changes of energy in a larger supercell of 128 atoms", "program": "VASP 6.6.1, with our DFT code for the band gap and the permittivities, and pydefect 0.10.1 for the correction", "known_error": "Twenty donors' levels were 0.13 eV from measured ones on average, but the eight deeper than 0.1 eV were 0.3 off and the worst 1.2; those tests had no larger supercell and no relaxation in the hybrid."}, "notes": ["Charges from +1 to −1 were calculated, in a supercell of 48 atoms whose images lie 11.1 Å apart. There, at one mean-value k-point, away from Γ, VASP relaxed eight defect structures with PBEsol, and then, with r²SCAN+rVV10, the best at each charge that the defect held. A relaxation stops, often at its first step in the second functional, once it is predicted to gain under 4 meV more in the first or 8 meV in the second, and that gain is counted. One that runs out of steps may have up to 50 meV left. The size correction (after Kumagai and Oba) uses a static permittivity of 12.6 to 12.7 by axis.", "Only the nearest neighbours are listed, so longer bonds may be left out.", "A shallow level's depth isn't the hybrid's own, since the model takes its mass and permittivity from the study in r²SCAN.", "The remaining notes are on the crystal's structure and ground state.", "r²SCAN+rVV10 puts Cu's and Ag's filled d levels too high, so such a compound's gap is typically 0.6 to 1.1 eV too narrow, and can close.", "With spin–orbit coupling a gap in r²SCAN+rVV10 is usually too narrow, so it needn't be nearer the real one than the gap without."], "caution": "Some of these results are doubtful; see the notes after them.", "values": {"host_band_gap_eV": 1.14, "stable_charges": [1, 0], "further_charges_may_be_stable": true, "transition_levels": [{"charges": "+1/0", "above_valence_band_eV": 1.12, "below_conduction_band_eV": 0.02, "kind": "shallow donor"}]}, "structure": {"cell": {"a": 5.947, "c": 11.842}, "sites": [["Cu", "4d", 0, 0.5, 0.25], ["Zn", "2a", 0, 0, 0], ["Si", "2b", 0, 0, 0.5], ["Te", "8i", 0.2422, 0.2422, 0.3703]], "relaxed_in": "r²SCAN+rVV10", "starting_structure": "a calculated one from the Materials Project"}, "ground_state": {"method": "r²SCAN+rVV10", "program": "our DFT code", "energy_above_hull_meV_per_atom": 11, "magnetic_order": "none"}, "notes_on_the_results": {"notes": ["VASP then relaxed the perfect cell and three of the defect's structures in HSE06, on the same lattice but without dispersion forces. The perfect cell's atoms moved by up to 0.03 Å, which gained 0.10 eV, and the defect's structures were given the same moves beforehand. The valence-band top is the perfect cell's highest level, moved by r²SCAN's step from its k-point to the true top. The gap of 1.14 eV is HSE06's by our DFT code on r²SCAN's structure, plus the 0.11 eV by which relaxing widened it at the cell's k-point. These values leave out spin–orbit coupling, which narrows the ground state's gap by 0.17 eV.", "With r²SCAN+rVV10, VASP also relaxed the states that are stable or nearly so in a larger supercell, of 128 atoms whose images lie 16.8 Å apart, and corrected them likewise. That changed their energies by +0.01 eV at +1 and −0.06 eV at 0. HSE06 wasn't run in that cell, and its energies at those charges are given the same changes.", "As the Fermi level rises through the gap, the defect's charge goes from +1 to 0. (+1/0) is shallow: no deeper state of its electron was found, and a hydrogen-like model with a calculated band mass of 0.22 free-electron masses binds it by roughly 0.019 eV. No negative state was found to be stable in the gap (though the crossing (+1/−1) lies only 0.30 eV inside the conduction band).", "Counting from the valence-band top, the study from r²SCAN+rVV10's energies, in HSE06's gap of 1.03 eV on r²SCAN's structure, has (+1/0) shallow, about 0.019 eV from the conduction-band bottom by a hydrogen-like model.", "At a charge of +1, it has 4 Te at 2.72 Å, where Cu had 4 Te at 2.55 Å.", "The defect's own relaxation in HSE06 gained 0.01 eV at +1, 0.01 eV at 0 and 0.05 eV at −1.", "At a charge of −1 the extra electrons spread widely from each of the search's usual starting structures that settled in PBEsol, whose conduction band lies too low. So four distorted starting structures were relaxed again at a k-point where that band lies 0.28 eV higher. None gave a settled structure with those electrons localised in the gap. A DX centre isn't ruled out."]}, "run_times": {"this_property": ["Our DFT code, r²SCAN single point, 2 runs (8 atoms): 11 s (200 k-points) and 14 s (75 k-points) on 4 vCPUs (Intel Xeon).", "Our DFT code, r²SCAN single point with band energies, 3 runs (8 atoms): from 9 s (5×5×5 k-mesh, bands at 4 k-points) to 24 s (147 k-points, bands at 70 k-points) on 4 vCPUs (Intel Xeon 6975P-C), summing to 44 s.", "Our DFT code, HSE06 single point with band energies (8 atoms, 75 k-points, bands at 3 k-points): 61 s on 16 vCPUs (AMD EPYC).", "Our DFT code, r²SCAN DFPT Γ-point phonons, permittivity and Born charges with their ground state (8 atoms, 200 k-points, further k-points of its own for the field's response): 5.5 min on 4 vCPUs (Intel Xeon Platinum 8488C).", "pydefect, finite-size charge corrections, 12 runs: 2 to 3 s each on 4 vCPUs, summing to 28 s.", "Its runs, timed or not, include those on the perfect crystal, and the semilocal search for the defect's structures."]}}